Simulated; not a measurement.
{"formula": "SnN2I2", "space_group": "C2/m", "property": "effective masses", "method": {"name": "r²SCAN+rVV10 without spin–orbit coupling or phonons, as the bare bands' conductivity masses, averaged over each edge's carriers at 300 K", "program": "The DFT code and BoltzTraP2 26.3.1", "known_error": "In our tests against HSE06 with spin–orbit coupling, r²SCAN's mean masses were 8% off for the electrons of 12 semiconductors and 13% off for the holes of nine, which were mostly too light."}, "notes": ["The layers lie in the ab plane.", "A carrier's mass is the harmonic mean over directions.", "The distance to the next band is the least at one k-point, among the states within 0.1 eV of the edge.", "Spin–orbit coupling on its heavy atoms can change the masses markedly.", "Coordinates of k are in the reciprocal axes of the conventional cell.", "The remaining notes are on the crystal's structure and ground state.", "The gap in r²SCAN+rVV10 is typically 20 to 30% too narrow, by our tests.", "With spin–orbit coupling a gap in r²SCAN+rVV10 is usually too narrow, so it needn't be nearer the real one than the gap without."], "caution": "The crystal's structure or ground state is in some doubt; see the notes after the results.", "structure": {"cell": {"a": 7.693, "b": 4.467, "c": 9.96, "beta": 90.77}, "sites": [["Sn", "2a", 0, 0, 0], ["N", "4i", 0.07, 0, 0.5106], ["I", "4i", 0.3373, 0, 0.1881]], "relaxed_in": "r²SCAN+rVV10", "starting_structure": "a calculated one from the Alexandria database"}, "values": {"electron_mass_mₑ": 0.43, "electron_masses_by_direction_mₑ": {"along b": 0.28, "along a": 0.29, "along c": 36}, "electron_mass_within_layers_mₑ": 0.29, "electron_density_of_states_mass_mₑ": 0.88, "effective_density_of_conduction_states_at_300_K_per_cm3": 2.1e+19, "conduction_bottom_at": "zone-boundary point k = (0, 0, 0.5)", "distance_to_the_next_conduction_band_eV": 0.61, "hole_mass_mₑ": 1.7, "hole_masses_by_direction_mₑ": {"along a": 1.1, "along b": 1.2, "along c": 33}, "hole_mass_within_layers_mₑ": 1.1, "hole_density_of_states_mass_mₑ": 7.1, "effective_density_of_valence_states_at_300_K_per_cm3": 4.8e+20, "valence_top_at": "near k = (0.31, 0.1, 0.09)", "distance_to_the_next_valence_band_eV": 1.11}, "ground_state": {"method": "r²SCAN+rVV10", "program": "dft", "energy_above_hull_meV_per_atom": 16, "magnetic_order": "none"}, "notes_on_the_results": {"notes": ["The valence band comes within 0.02 eV of its top at a point near k = (0, 0.2, 0) too.", "The remaining notes are on the crystal's structure and ground state.", "The crystal's relaxation moved far from the starting structure."]}, "run_times": {"this_property": ["r²SCAN+rVV10 single point with band energies, 2 runs (5 atoms, 50 k-points): 9 s (bands at 1 k-point) and 10 s (bands at 82 k-points) on 4 vCPUs (Intel Xeon).", "r²SCAN+rVV10 single point with band energies, 4 runs (5 atoms, 50 k-points): from 7 s (bands at 320 k-points) to 13 s (bands at 292 k-points) on 16 vCPUs (Intel Xeon), summing to 38 s.", "BoltzTraP2, band interpolation and Boltzmann transport (5 atoms, 2 bands, 592 irreducible k-points): 5 s on 4 vCPUs (AMD EPYC).", "Together these used 12 vCPU-minutes."]}}